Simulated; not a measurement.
{"formula": "InRuO4", "space_group": "P2_1/c", "property": "refractive index and optical absorption", "method": {"name": "r²SCAN by independent particles, moved to HSE06's gap, without excitons, local fields, phonons or spin–orbit coupling", "program": "dft", "known_error": "We have no test on magnets, and in our tests on 54 other crystals with direct gaps over 1.2 eV, it missed the refractive index measured below the gap by 3% on average."}, "notes": ["Spin–orbit coupling, which is left out, may change the gap and this spectrum.", "The onsets share the error of HSE06's gap. In our one test on a magnet of a 4d or 5d metal HSE06's gap was about 2 eV wider than the measured one, and in 44 magnetic insulators of 3d metals it missed by 0.7 eV on average.", "The remaining notes are on the crystal's structure and ground state.", "r²SCAN can choose the wrong magnetic order, or give one to a crystal that really has none."], "caution": "Some of these results are doubtful; see the notes after them.", "structure": {"cell": {"a": 5.678, "b": 4.74, "c": 5.579, "beta": 110.56}, "sites": [["In", "2a", 0, 0, 0], ["Ru", "2d", 0.5, 0, 0.5], ["O", "4e", 0.1721, 0.1656, 0.377], ["O", "4e", 0.3704, 0.7123, 0.679]], "relaxed_in": "r²SCAN", "starting_structure": "a calculated one from the Alexandria database"}, "values": {"refractive_index_at_long_wavelengths": 2.8, "electronic_permittivity": 7.84, "refractive_index_at_589_nm": 3.53, "refractive_index_at_589_nm_by_polarisation": {"nearly perpendicular to the bc plane": 3.2, "along b": 3.65, "at 4° from c": 3.72}, "birefringence_at_long_wavelengths": 0.215, "birefringence_at_589_nm": 0.52, "abbe_number": null, "onset_of_direct_absorption_at_1_per_μm_eV": 1.93, "onset_above_band_gap_eV": 0.16, "onset_of_direct_absorption_at_10_per_μm_eV": 2.21, "direct_absorption_at_589_nm_per_μm": 4.7, "efficiency_of_an_ideal_solar_cell_0.5_μm_thick_by_direct_absorption_percent": 21.7}, "ground_state": {"method": "r²SCAN", "program": "dft", "energy_above_hull_meV_per_atom": 5, "magnetic_order": "antiferromagnetic"}, "notes_on_the_results": {"notes": ["Every transition is moved up by 1.20 eV, which makes the least direct gap 1.90 eV, as in HSE06. The band gap in HSE06 is 1.77 eV, and without phonons nothing is absorbed between the two.", "The transition across r²SCAN's least direct gap is forbidden or nearly so: its Kane energy 2|p|²/m is under 0.01 eV. No transition at that point up to 3.0 eV higher has a mean Kane energy of 1 eV.", "Some polarisation reaches 1 per μm at 1.91 eV, and at 2.07 eV all of them do, a spread of 0.16 eV. The first polarisation lies along b and the last at 7° from a, 90° apart.", "Up to 9 eV, the mean ε₂, smoothed, has peaks of 9.4 at 2.9 eV, 8.9 at 4.1 eV, 5.9 at 6.1 eV and 5.8 at 7.5 eV.", "Light of 589 nm lies above the direct gap, so the index there is the real part of a complex one, which we haven't tested and which can change fast with the wavelength. The mean index doesn't rise from 656 nm to 486, where it is 3.31 and 3.25, so it has no Abbe number.", "Sunlight (AM1.5G) offers 20.4 mA/cm² above the band gap of 1.77 eV, of which a film 500 nm thick on a mirror, with no reflection at its front, absorbs 16.1 by direct transitions. With only the radiative loss of a perfect absorber with that gap, a film's efficiency would be 21.7%. That is as uncertain as the absorption near the edge.", "The shift exceeds the gap that it corrects, so the strength of the absorption near the edge is uncertain. Where that absorption is strong, the index is uncertain too, even at long wavelengths. In a magnet one shift for all transitions is crude, and those within an ion's own shell, which colour many such crystals, are missing.", "The remaining notes are on the crystal's structure and ground state.", "Without a U, the gap in r²SCAN of a compound with moments on an open d shell can be several times too narrow.", "The ground state leaves out spin–orbit coupling, which is strong on Ru, and can change or remove the moments, and with them the order and any gap."]}, "run_times": {"this_property": ["HSE06 single point with band energies (24 atoms, 24 k-points, bands at 3 k-points, spin-polarised): 56 s on 16 vCPUs (AMD EPYC).", "r²SCAN single point with independent-particle optics, 2 runs (24 atoms, 144 k-points, spin-polarised): 52 s (1 k-point for the optics, 50 empty bands) and 12 min (85 empty bands) on 16 vCPUs (AMD EPYC).", "Together these used 3.7 vCPU-hours."]}}